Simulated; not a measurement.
{"formula": "La2AgC", "space_group": "Cmcm", "property": "optical response and colour of a metal", "method": {"name": "r²SCAN", "program": "dft", "known_error": "In our tests on 21 metals, its reflectance near 633 nm missed the measured one by 4 percentage points in the median, but by 19 to 28 in copper, TiN and AuAl₂, and in an earlier test by 38 in VN."}, "notes": ["The spectrum is that of independent particles, without local fields or spin–orbit coupling. The free electrons' damping isn't calculated, but taken as 0.1 eV. The transitions between bands are smeared by 0.1 eV, and their lifetimes, which would smooth peaks and dips, are left out.", "A reflectance is a flat surface's at normal incidence, and the colour is that of its mirror reflection in daylight. They and ε are means over polarisations. The film is free-standing and has that mean ε, and the sunlight is AM1.5G. The sphere is far smaller than the wavelength, and a value for a range is a mean over photon energy.", "r²SCAN puts the filled d bands of Ag too high, so any transitions from them begin too low, in a true metal by some tenths of an eV. r²SCAN misplaces the f levels of La, so the transitions from or to them are unreliable.", "The lowest plasmon is taken as the first energy at which ε₁ rises through zero with an ε₂ under 2, or under 5 if that zero is sharp. The strongest peak of energy loss can lie far higher. Over 8 eV ε₁ often grazes zero, so the plasmon can be many eV wide, and another zero could have counted. Its energy hasn't been tested against measurement."], "structure": {"cell": {"a": 3.688, "b": 19.12, "c": 5.478}, "sites": [["La", "4c", 0, 0.1, 0.25], ["La", "4c", 0, 0.2915, 0.25], ["Ag", "4c", 0, 0.462, 0.25], ["C", "4c", 0, 0.6943, 0.25]], "relaxed_in": "r²SCAN", "starting_structure": "a calculated one from the Open Quantum Materials Database"}, "values": {"unscreened_plasma_energy_of_free_electrons_eV": 3.11, "least_unscreened_plasma_energy_over_polarisations_eV": 1.86, "polarisation_of_plasmon_and_onset": "along c", "lowest_plasmon_eV": 11.3, "interband_onset_eV": null, "reflectance_percent": {"450 nm": 44, "550 nm": 53, "633 nm": 51, "650 nm": 51}, "permittivity_at_633_nm": {"ε1": 3.0, "ε2": 22}, "interband_ε2": {"0.5 eV": 27, "0.75 eV": 15, "1 eV": 14, "1.25 eV": 15, "1.5 eV": 21, "2 eV": 22, "3 eV": 10, "5 eV": 5.2}, "colour_CIELAB": {"L*": 78, "a*": -3, "b*": 8, "C*": 8}, "sunlight_absorbed_by_an_opaque_piece_percent": 50, "daylight_through_a_10_nm_film_percent": 25, "width_of_hyperbolic_range_eV": 0.0, "absorption_of_a_small_sphere_in_water_um2_per_um3": {"400 to 700 nm": 18, "700 to 1350 nm": 6.2}, "mean_interband_ε2_from_800_to_2500_nm": 17}, "ground_state": {"method": "r²SCAN", "program": "dft", "energy_above_hull_meV_per_atom": 45, "magnetic_order": "none"}, "notes_on_the_results": {"notes": ["The free electrons' plasma energy is 3.11 eV (3.4 along a, 1.9 along b and 3.8 along c). The plasmon is given for light polarised along c, where the crystal conducts best. That polarisation's ε₁ first rises through zero at 1.09 eV, but with an ε₂ of 9.5 that is too damped to count as a plasmon. The lowest zero that is sharp, or has little loss, is the plasmon at 11.30 eV.", "Up to 8 eV, the mean ε₂ of the transitions between bands has local peaks of 22 at 1.7 eV and 6.3 at 5.2 eV. For light polarised along c, the ε₂ of the transitions between bands is already over 1 at 0.3 eV, the lowest energy that is looked at, so no onset is given. A clear window, in which it stays under 1 just above the plasmon, is looked for only where the plasmon lies under 5 eV.", "At 633 nm, by axis, ε is 0.75 + 23i along a, 4.4 + 30i along b and 3.8 + 12i along c. Depending on the polarisation, it reflects 55% along a, 58% along b and 41% along c, a contrast of 17 points.", "The absorption of a small sphere of it in water has no strong, clear peak between 0.5 and 5 eV, but rises to 59 μm² per μm³ by 5 eV. The sphere's plasmon needs ε₁ near −3.5 and a small ε₂.", "From 1.99 eV to 3.99 eV, ε₁ is negative for one polarisation and positive for another, and that is the widest of several such stretches. But to count as hyperbolic it has to be larger in size than ε₂ in both, and no such range is 0.05 eV wide. Within that stretch it comes nearest at 2.20 eV, where ε is −2.7 + 17i along a, −9.0 + 27i along b and 2.6 + 11i along c."]}, "run_times": {"this_property": ["r²SCAN single point with independent-particle optics (8 atoms, 336 k-points, 168-point k-mesh for the optics, 150 bands, k·p interpolation between the k-points): 1.8 min on 4 vCPUs (AMD EPYC)."]}}